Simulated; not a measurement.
{"formula": "Y2ZrPd5Al2", "space_group": "P4/mbm", "property": "relaxed structure and formation energy", "method": {"name": "r²SCAN", "program": "dft", "known_error": "On alloys and other crystals with few anions or none in our tests, it missed measured formation enthalpies by 0.05 eV per atom and volumes by 1.5% on average. Its competing phases and elements may have used any of our builds. Put on one zero, their energies agreed within 0.13 meV per atom in nine of ten, but about one magnetic run in fifty ended in another state."}, "notes": ["A learned potential took the relaxation's first steps, and DFT finished it. No distortion of lower symmetry was looked for, except any that an order of spins or orbitals brings, so the crystal may be unstable against one.", "The hull is built from a list of measured and predicted phases of these elements, in the same method. Most of those were relaxed by a learned potential and then loosely by DFT, which in a few left the potential's cell as it was.", "In our tests the cohesive energies of 22 transition metals missed by 0.4 eV per atom on average, and a compound carries its elements' errors in proportion.", "The states at the Fermi level are averaged over about 0.1 eV.", "A label such as Pd1 counts that element's sites, in the structure's order.", "Our list of phases has no other structure of this formula, so none was compared."], "structure": {"cell": {"a": 10.098, "c": 3.602}, "sites": [["Y", "4g", 0.1758, 0.6758, 0], ["Zr", "2a", 0, 0, 0], ["Pd", "2c", 0, 0.5, 0.5], ["Pd", "8j", 0.0598, 0.2081, 0.5], ["Al", "4g", 0.3777, 0.8777, 0]], "relaxed_in": "r²SCAN", "before_relaxation": {"source": "a calculated one from the Alexandria database", "space_group": "P4/mbm", "cell": {"a": 10.12, "c": 3.653}, "sites": [["Y", "4g", 0.1757, 0.6757, 0], ["Zr", "2a", 0, 0, 0], ["Pd", "2c", 0, 0.5, 0.5], ["Pd", "8j", 0.06, 0.2078, 0.5], ["Al", "4g", 0.378, 0.878, 0]]}}, "values": {"formation_energy_eV_per_atom": -0.83, "energy_above_hull_meV_per_atom": 81, "cohesive_energy_eV_per_atom": 4.99, "band_gap_eV": 0.0, "states_at_fermi_level_per_eV_per_atom": 0.59, "unenhanced_sommerfeld_coefficient_mJ_per_K2_per_mol_of_atoms": 1.39, "density_g_per_cm3": 7.73, "volume_Å3_per_atom": 18.36, "magnetic_order": "none", "dimensions_of_bonding": 3, "is_polar": false, "nearest_neighbours_Å": {"Pd–Al": 2.51, "Zr–Pd": 2.83, "Y–Al": 2.88}, "neighbours": {"Y": "3 Al (1 at 2.88 and 2 at 3.06 Å), 10 Pd (2 at 3.09, 4 at 3.21 and 4 at 3.24 Å), 2 Y at 3.60 Å and 2 Zr at 3.72 Å", "Zr": "8 Pd at 2.83 Å, 2 Zr at 3.60 Å and 4 Y at 3.72 Å", "Pd1": "4 Al at 2.51 Å, 4 Pd at 3.01 Å and 4 Y at 3.09 Å", "Pd2": "2 Al at 2.56 Å (89° apart), 2 Zr at 2.83 Å, 3 Pd (1 at 3.01 and 2 at 3.09 Å) and 4 Y (2 at 3.21 and 2 at 3.24 Å)", "Al": "6 Pd (2 at 2.51 and 4 at 2.56 Å) and 3 Y (1 at 2.88 and 2 at 3.06 Å)"}, "shortest_distances_of_other_pairs_Å": {"Al–Al": 3.49}, "lowest_mixture_of_other_formulas": [{"formula": "YPd2Al", "space_group": "P6_3/mmc", "share_of_atoms": 0.4, "formation_energy_eV_per_atom": -0.962, "structure_is_from": "the Materials Project"}, {"formula": "Pd2ZrAl", "space_group": "P6_3/mmc", "share_of_atoms": 0.4, "formation_energy_eV_per_atom": -0.855, "structure_is_from": "OQMD"}, {"formula": "YPd", "space_group": "Cmcm", "share_of_atoms": 0.2, "formation_energy_eV_per_atom": -0.921, "structure_is_from": "the Materials Project"}], "energy_above_that_mixture_meV_per_atom": 81}, "notes_on_the_results": {"notes": ["The formation energy is relative to hcp Y (ferromagnetic in r²SCAN, unlike the real metal; the moments lower that metal by about 40 meV per Y atom), ω-Zr (lower in r²SCAN than its usual form), fcc Pd (ferromagnetic in r²SCAN, unlike the real metal; the moments lower that metal by about 10 meV per Pd atom) and fcc Al.", "No lower state came from starting with parallel spins."]}, "run_times": {"relaxation_and_ground_state": ["The learned potential PET-MAD, first guess at the structure, which DFT may not use (20 atoms): 18 s on 4 vCPUs (AMD EPYC).", "r²SCAN single point, 4 runs (20 atoms): from 15 s (90 k-points, light settings) to 53 s (32 k-points, spin-polarised) on 4 vCPUs (Intel Xeon), summing to 2.2 min.", "r²SCAN single point (20 atoms, 252 k-points): 14 s on 16 vCPUs (Intel Xeon).", "r²SCAN relaxation, 2 runs (20 atoms): 23 s (108 k-points, 6 steps) and 35 s (252 k-points, 7 steps) on 16 vCPUs (Intel Xeon).", "r²SCAN single point with band energies (20 atoms, 112 k-points, bands at 90 k-points): 52 s on 16 vCPUs (Intel Xeon).", "Together these used 43 vCPU-minutes."]}}